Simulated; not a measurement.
{"title": "Inhibitor's displacement, on hydroxylated α-Al₂O₃(0001), with 15.3 bridging OH per nm²: first SiMe₃(NMe₂) binds at O–H and loses NMe₂ as HNMe₂; and in this step WF₆ displaces the grafted silyl group, which leaves with F", "sort": "inhibitor's displacement", "process": "Steps of this sort occur in area-selective deposition. These molecules and this surface are one of many combinations that were calculated for comparison, and need not be a working process.", "equation": "O–SiMe₃* + WF₆ → O–WF₅* + SiMe₃F", "notation": "A star marks what is bound to the surface. The atoms before a grafted atom count the surface's hydrogens that its ligands have taken, and it may be bonded to more. Me is methyl and NMe₂ is dimethylamido.", "surface": "hydroxylated α-Al₂O₃(0001), with 15.3 bridging OH per nm², carrying the product of O–H* + SiMe₃(NMe₂) → O–SiMe₃* + HNMe₂. Its Si atom is bonded to one O of the face's own", "molecules": ["SiMe₃(NMe₂), (dimethylamino)trimethylsilane (DMATMS)", "WF₆, tungsten hexafluoride"], "series": [{"series": "on several surfaces: first SiMe₃(NMe₂) binds at X–H and loses NMe₂ as HNMe₂; and in this step WF₆ displaces the grafted silyl group, which leaves with F", "what_changes": "the surface", "here": "hydroxylated α-Al₂O₃(0001), with 15.3 bridging OH per nm²"}], "method": {"slab": "The slab was cut from the bulk crystal, with 4 Al–O₃–Al layers, of which the lowest is held. Each outer Al was replaced by three H. Its back is bare and relaxed. The cell has r²SCAN+rVV10's own lattice constants. For this record DFT relaxed all but the 35 held atoms of the slab's 166 (Al₄₉SiC₃H₂₉O₈₄), in a periodic cell of 12.58 by 12.58 Å at 120° (1.37 nm²) that is 25 Å high.", "dft": "Plane-wave PAW DFT in our DFT code, with a cutoff of 570 eV (around which the plane waves fade out), the Γ point alone, Gaussian smearing of 0.01 eV and a dipole correction. Each gas is one molecule in a box, at the same cutoff. Structures were converged on r²SCAN+rVV10's own forces, to 0.03 eV/Å unless a doubt says otherwise, by our optimiser, in which a learned potential only chooses the next point. Each energy is then a single point with a search for lower electronic states, magnetic ones included. The values in HSE06-D3(BJ), rev-vdW-DF2, RPBE and ωB97M-V are such single points on r²SCAN+rVV10's structures, and not those methods' own minima or saddles. RPBE has no dispersion term, so can put a state that dispersion binds, as it does a large adsorbed molecule, far too high.", "search": "Paths were searched with the potential PET-MAD (PET-MAD-S 1.6, learned from r²SCAN without spin), with D3(BJ) added. From 2 choices of reacting atoms it relaxed 336 poses with the bonds half made, tried to climb from 49 of them to saddles, and drove the bonds from 78 other starts, and found 1 path. A second learned potential made 177 further searches for saddles and relaxed 200 poses of the adsorbed gas. 2 of the lowest paths were then tried in DFT. A path, or another reaction altogether, may exist.", "zero_point_terms": "They are harmonic, from the vibrations of 14 atoms at and around the reacting bonds, with all the others held. Each is for r²SCAN+rVV10's own states, and needn't suit a method whose value is between others. None is given for a value whose free molecule isn't wholly among those atoms.", "warnings": "The optimiser's points go through the program's interface for dynamics, which can warn of a trajectory's energy whenever the search jumps to an unrelated structure. A real change of electronic state at a given structure shows against its single point, and is then listed as a doubt."}, "known_errors": ["This sort of step hasn't been checked against measurements. Where 17 of our saddles' energies from the gas were set against experiments, mostly for small molecules on silicon and metals, r²SCAN+rVV10 was off by 0.38 eV on average (70% of their mean size), and too low in 16. On the same structures the error was 0.30 eV (55%) in rev-vdW-DF2, 0.28 eV (51%) in RPBE.", "In 97 random steps of this kind, searched with one potential, a second search with twice the tries found a path more than 0.1 eV lower, or one with no barrier, in 16, where barriers averaged 0.9 eV. Three slower ones hadn't ended, and neither search can find a mechanism that wasn't among its routes.", "On our structures, mostly of non-metals, VASP's single points repeated 133 of r²SCAN+rVV10's barriers to 0.008 eV on average (1% of their mean size), and 159 reaction energies to 0.012 eV (1%). A finer k-mesh moved such values by under 0.01 eV on average (under 1%), and by 0.17 eV at most.", "Energies are electronic ones, extrapolated to no smearing, with no zero-point, thermal or entropy terms and no spin–orbit coupling. They hold for this slab and coverage, and the slab's size wasn't varied for this case."], "doubts": ["Some of these results are doubtful; see the notes after them."], "reacting_bonds": {"where_the_product's_search_began": "across the silyl group's Si–O bond", "bonds_to_form": ["W167–O114", "Si154–F169"], "bonds_to_break": ["Si154–O114"], "bonds_free_to_break_or_stay": ["W167–F169"]}, "outcome": "No path for this step was found, so the barrier is unknown. One search ended thus: “A fragment took another site first.” The surface after the step is the product that the potential put first, relaxed by DFT. The lowest product found is another.", "values": [{"quantity": "barrier", "definition": "No path was found.", "eV": null}, {"quantity": "adsorption energy", "definition": "The energy of the adsorbed complex less that of the reactants apart. It's negative where the gas binds, before it reacts. Only places near the reacting sites were searched.", "eV": {"r²SCAN+rVV10": -0.44, "HSE06-D3(BJ)": -0.51, "rev-vdW-DF2": -0.33, "RPBE": 0.18}, "agreement": "The slab's 3 methods with dispersion agree on the sign, and span 0.18 eV, or 41% of r²SCAN+rVV10's value. RPBE, without dispersion, has the opposite sign to r²SCAN+rVV10.", "zero_point_term_to_add_eV": {"r²SCAN+rVV10": 0.01}}, {"quantity": "reaction energy, with further reactions", "definition": "The energy of the products apart less that of the reactants apart. It's negative where the step releases energy. It isn't that of the equation as written, since other bonds have changed too (in the surface after the step, Al100–O114 parted).", "eV": {"r²SCAN+rVV10": -1.06, "HSE06-D3(BJ)": -1.14, "rev-vdW-DF2": -1.01, "RPBE": -1.29, "ωB97M-V": -1.02}, "agreement": "The slab's 4 methods with dispersion agree on the sign, and span 0.13 eV, or 12% of r²SCAN+rVV10's value. RPBE, without dispersion, has the same sign as r²SCAN+rVV10."}, {"quantity": "reaction energy to the lowest product found", "definition": "The same equation's energy, to the lowest product of a separate search over sites and conformers, which a learned potential proposed and DFT relaxed. No path to that product was calculated. This case's series take this value. Its route or site, before it relaxed: across the silyl group's Si–O bond. In it O114 is bonded to W167 and Al110; W167 is bonded to O114, F168, F170, F171, F173 and F172.", "eV": {"r²SCAN+rVV10": -1.03, "HSE06-D3(BJ)": -1.11, "rev-vdW-DF2": -0.99, "RPBE": -1.3, "ωB97M-V": -0.99}, "agreement": "The slab's 4 methods with dispersion agree on the sign, and span 0.12 eV, or 12% of r²SCAN+rVV10's value. RPBE, without dispersion, has the same sign as r²SCAN+rVV10."}], "states": {"about": "All of these are r²SCAN+rVV10's, unless a key names another method. An atom's number is its place in the cell, and a bonded neighbour is any atom within about 1.3 times the sum of the covalent radii, which at a saddle can be a mere contact. Energies count from the surface before the step, with any arriving gas far away. A slab's gap and edges are those of the whole thin slab at its k-points, surface states and underside included, so they aren't the material's own. Where a molecule has no bound empty level, its LUMO is a state of its box. The dipole is the whole cell's, and is positive where its positive end is on top.", "in_order": [{"state": "the surface before the step", "is": "a minimum", "lengths_Å": {"Si154–O114": 1.65}, "bonded_neighbours_Å": {"O114": "Si154 1.65, Al110 1.85, Al100 2.07", "Si154": "O114 1.65, C163 1.88, C159 1.88, C155 1.89"}, "bader_charges_e": {"O114": -1.7, "Si154": 3.05}, "gap_eV": {"r²SCAN+rVV10": 5.03, "HSE06-D3(BJ)": 5.72}, "band_edges_from_the_vacuum_eV": {"r²SCAN+rVV10": {"highest_filled": -5.69, "lowest_empty": -0.66}, "HSE06-D3(BJ)": {"highest_filled": -6.45, "lowest_empty": -0.73}}, "dipole_e_Å": 0.74}, {"state": "the arriving gas", "is": "a molecule of WF₆", "lengths_Å": {"W167–F169": 1.84}, "bonded_neighbours_Å": {"W167": "F173 1.84, F172 1.84, F171 1.84, F168 1.84, F169 1.84, F170 1.84", "F169": "W167 1.84"}, "bader_charges_e": {"W167": 3.51, "F169": -0.58}, "homo_lumo_gap_eV": {"r²SCAN+rVV10": 5.94, "HSE06-D3(BJ)": 7.39}}, {"state": "the adsorbed complex", "is": "a minimum off the path, the lowest that was found with the gas whole, which may lie at another site", "energy_eV": -0.44, "lengths_Å": {"W167–F169": 1.84, "F171–H139": 2.18, "F173–H138": 2.27}, "bonded_neighbours_Å": {"H138": "O117 0.96", "H139": "O118 0.96", "W167": "F170 1.84, F172 1.84, F168 1.84, F173 1.84, F169 1.84, F171 1.84", "F169": "W167 1.84", "F171": "W167 1.84", "F173": "W167 1.84"}, "bader_charges_e": {"H138": 0.58, "H139": 0.58, "W167": 3.5, "F169": -0.59, "F171": -0.6, "F173": -0.59, "sum over the atoms from the gas": -0.04}, "gap_eV": {"r²SCAN+rVV10": 0.42, "HSE06-D3(BJ)": 1.42}, "dipole_e_Å": 0.74}, {"state": "the surface after the step", "is": "a minimum", "lengths_Å": {"W167–O114": 1.78}, "bonded_neighbours_Å": {"O114": "W167 1.78, Al110 1.97", "W167": "O114 1.78, F173 1.86, F168 1.87, F171 1.88, F170 1.88, F172 1.89"}, "bader_charges_e": {"O114": -1.14, "W167": 3.39}, "gap_eV": {"r²SCAN+rVV10": 2.57, "HSE06-D3(BJ)": 3.7}, "band_edges_from_the_vacuum_eV": {"r²SCAN+rVV10": {"highest_filled": -6.95, "lowest_empty": -4.38}, "HSE06-D3(BJ)": {"highest_filled": -7.75, "lowest_empty": -4.05}}, "dipole_e_Å": -0.22, "other_bonds_since_the_reactants": "Al100–O114 parted"}, {"state": "the leaving gas", "is": "a molecule of SiC₃H₉F", "lengths_Å": {"Si154–F169": 1.61}, "bonded_neighbours_Å": {"Si154": "F169 1.61, C163 1.86, C155 1.86, C159 1.86", "F169": "Si154 1.61"}, "bader_charges_e": {"Si154": 3.06, "F169": -0.88}, "homo_lumo_gap_eV": {"r²SCAN+rVV10": 7.31, "HSE06-D3(BJ)": 7.63}}]}, "structures": {"about": "Positions in Å of the reacting groups and the atoms that hold them, with the vacuum along +z. The slab is periodic in its plane, so two bonded atoms may be printed a cell apart. The minima and saddles are r²SCAN+rVV10's.", "the surface before the step": "Al100 1.81 5.17 11.42; Al110 2.67 7.78 11.76; O114 1.63 6.68 12.82; Si154 1.65 6.67 14.47; C155 1.04 5.09 15.28; H156 1.64 4.20 15.06; H157 1.12 5.25 16.36; H158 -0.02 4.87 15.08; C159 3.33 6.95 15.27; H160 3.71 7.96 15.10; H161 4.09 6.22 14.96; H162 3.21 6.85 16.35; C163 0.57 7.98 15.26; H164 -0.49 7.88 15.00; H165 0.91 8.99 15.03; H166 0.64 7.87 16.35", "the surface after the step": "Al100 1.81 5.09 11.26; Al110 2.70 7.84 11.75; O114 1.67 6.94 13.16; W167 1.53 6.95 14.94; F168 1.31 8.80 15.09; F170 3.40 7.11 15.11; F171 1.55 5.08 15.06; F172 1.60 6.92 16.83; F173 -0.32 6.87 15.04"}, "notes_on_the_results": {"doubts": ["By the surface after the step, Al100–O114 parted too. The equation doesn't show that, and the energies include it."]}, "run_times": ["search for the lowest product with the learned potential PET-MAD and D3(BJ), 2 runs (173 to 176 atoms): 806 to 1,145 s each on 16 vCPUs (AMD EPYC).", "first guesses at the step's saddles with the learned potential PET-MAD and D3(BJ), 3 runs (173 to 176 atoms): 405 to 1,202 s each on 16 vCPUs (AMD EPYC, Intel Xeon).", "relaxations with a learned potential, and not DFT, 4 runs (159 to 173 atoms): 24 to 62 s each on one shared H100.", "checks of the proposed structures with the learned potential PET-MAD and D3(BJ), 4 runs (173 to 176 atoms): 49 to 565 s each on 8 vCPUs (AMD EPYC, Intel Xeon).", "r²SCAN+rVV10 relaxation in our DFT code, with the learned potential PET-MAD choosing the steps, 18 runs (154 to 173 atoms): 35 to 364 s each on 16 vCPUs (AMD EPYC, Intel Xeon).", "r²SCAN+rVV10 single point in our DFT code, with a search for lower electronic states, 18 runs (154 to 173 atoms): 46 to 306 s each on 16 vCPUs (AMD EPYC, AMD EPYC 9755, Intel Xeon, Intel Xeon 6975P-C).", "r²SCAN+rVV10 relaxation of a molecule in our DFT code, with the learned potential PET-MAD choosing the steps, 3 runs (7 to 22 atoms): 19 to 74 s each on 8 vCPUs (AMD EPYC, Intel Xeon).", "r²SCAN+rVV10 single point of a molecule in our DFT code, with a search for lower electronic states, 3 runs (7 to 22 atoms): 31 to 52 s each on 8 vCPUs (AMD EPYC).", "search for the step's paths with the learned potential PET-MAD and D3(BJ), 2 runs (173 atoms): 22,174 to 31,047 s each on 16 vCPUs (AMD EPYC).", "searches for saddles and their ends with a learned potential, and not DFT, 5 runs (173 atoms): 46 to 1,445 s each on one shared H100.", "r²SCAN+rVV10 search for saddles and their ends in our DFT code, with the learned potential PET-MAD choosing the steps, 2 runs (173 atoms): 9,621 to 13,218 s each on 16 vCPUs (AMD EPYC, Intel Xeon).", "rev-vdW-DF2 single point in our DFT code, with a search for lower electronic states, 5 runs (159 to 173 atoms): 55 to 84 s each on 16 vCPUs (AMD EPYC, Intel Xeon, Intel Xeon 6975P-C).", "RPBE single point in our DFT code, with a search for lower electronic states, 5 runs (159 to 173 atoms): 26 to 105 s each on 16 vCPUs (AMD EPYC, AMD EPYC 9755, Intel Xeon).", "HSE06-D3(BJ) single point in our DFT code, with a search for lower electronic states, 4 runs (159 to 173 atoms): 211 to 1,068 s each on 16 vCPUs (AMD EPYC, Intel Xeon).", "ωB97M-V single point in our DFT code, with a search for lower electronic states, 3 runs (159 to 166 atoms): 608 to 798 s each on 16 vCPUs (AMD EPYC).", "rev-vdW-DF2 single point of a molecule in our DFT code, with a search for lower electronic states, 2 runs (7 to 14 atoms): 14 to 81 s each on 8 vCPUs (AMD EPYC, Intel Xeon).", "RPBE single point of a molecule in our DFT code, with a search for lower electronic states, 2 runs (7 to 14 atoms): 11 to 12 s each on 8 vCPUs (AMD EPYC).", "HSE06-D3(BJ) single point of a molecule in our DFT code, with a search for lower electronic states (7 atoms): 12 s on one H200.", "ωB97M-V single point of a molecule in our DFT code, with a search for lower electronic states (7 atoms): 14 s on one H200.", "HSE06-D3(BJ) single point of a molecule in our DFT code, with a search for lower electronic states (14 atoms): 28 s on 8 vCPUs (AMD EPYC).", "ωB97M-V single point of a molecule in our DFT code, with a search for lower electronic states (14 atoms): 251 s on 8 vCPUs (Intel Xeon).", "r²SCAN+rVV10 force constants by finite differences in our DFT code, 4 runs (159 to 173 atoms): 1,032 to 1,451 s each on 16 vCPUs (AMD EPYC 9755, Intel Xeon).", "r²SCAN+rVV10 force constants by finite differences in our DFT code, 2 runs (7 to 14 atoms): 129 to 131 s each on 8 vCPUs (AMD EPYC).", "turning groups about their bonds, with no energies: 4 s on 4 vCPUs (AMD EPYC).", "HSE06-D3(BJ) single point in our DFT code, with a search for lower electronic states (173 atoms): 20 s on one H100."]}